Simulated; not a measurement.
{"formula": "Ag7SiF12", "space_group": "R-3", "property": "magnetic moments under pressure", "method": {"name": "r²SCAN, from cells of slightly less and more volume with the shape and atoms relaxed, at 0 K", "program": "dft", "known_error": "In our tests of r²SCAN on three strongly magnetic metals, the net moment's fall with pressure was within 12% of the measured one in two of them, but three times too small in YFe₂, and in 29 crystals whose d ln m/d ln V was 1 or more, another meta-GGA found no magnetic order in half, and typically differed by a factor of two in the rest."}, "notes": ["The remaining notes are on the crystal's structure and ground state.", "Without a U, r²SCAN can turn an insulating oxide or halide with moments into a metal.", "r²SCAN can give a metal moments that are too large, or that the real one lacks, and can choose the wrong order."], "caution": "Some of these results are doubtful; see the notes after them.", "structure": {"cell": {"a": 12.475, "c": 6.453}, "sites": [["Ag", "3a", 0, 0, 0], ["Ag", "18f", -0.0059, 0.4235, 0.1749], ["Si", "3b", 0, 0, 0.5], ["F", "18f", 0.0149, 0.1169, 0.6545], ["F", "18f", 0.0611, 0.4373, 0.7884]], "relaxed_in": "r²SCAN", "starting_structure": "a calculated one from the Alexandria database"}, "values": {"log_moment_slope_with_log_volume": -0.6, "hydrostatic_bulk_modulus_GPa": 32.3}, "ground_state": {"method": "r²SCAN", "program": "dft", "energy_above_hull_meV_per_atom": 69, "magnetic_order": "ferromagnetic", "kind_of_order_is_decided_in_this_method": false}, "notes_on_the_results": {"notes": ["With 2% less and more volume (steps of 0.02 in ln V), and the shape and atoms relaxed, in the same magnetic order, the pressure changes by +0.69 and −0.60 GPa, which is a bulk modulus of 32.3 GPa. Each 1% of volume changes a by 0.46% and c by 0.07%.", "The integral of the spin density's size, which is 0.05 μB per atom, changes by +1.25% when squeezed and by −1.14% when stretched, so d ln m/d ln V is −0.60. The net moment changes by +0.008 and −0.006 μB per formula unit.", "Its elastic constants didn't settle whether the structure is mechanically stable, and these results are for it with its symmetry kept.", "The remaining notes are on the crystal's structure and ground state.", "The magnetic order is undecided, since the lowest states are too close to rank with confidence.", "The ground state's Fermi level lies about 0.3 eV below a gap of about 1.0 eV, with 1 hole between them for every 20 atoms."]}, "run_times": {"this_property": ["r²SCAN relaxation in a fixed cell, 7 runs (20 atoms, 320 k-points, spin-polarised): from 31 s (1 step) to 80 s (5 steps) on 16 vCPUs (AMD EPYC), summing to 6.3 min."]}}